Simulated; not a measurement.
{"formula": "RaGd2Si3O10", "space_group": "P2_1/m", "property": "Mössbauer parameters", "of": {"nucleus": "155Gd"}, "method": {"name": "r²SCAN", "program": "dft", "known_error": "In our tests its isomer shifts missed 17 measured ones by 0.02 mm/s on average, of a range of 0.7."}, "notes": ["The parameters are for atoms at rest. Velocities are for the γ ray of 86.5 keV. The coupling is eQVzz, for the ground level's tabulated quadrupole moment Q of +1270 mb (Stone, IAEA, INDC(NDS)-0833, 2021).", "The isomer shift is against a source in SmPd₃, from the density at the nucleus by a straight line that is fitted to the measured shifts of 17 sites. Thirteen of those sites are in closely related silicides, and none is in an oxide. In our tests on three metals, Vzz was 0.4 to 1.6 times the measured one.", "Spin–orbit coupling is left out, which can move the gradients at and beside Gd. In our tests it moved some heavy elements' by next to nothing, and Bi's in Bi₂Se₃ by over half.", "The gradients are those of the magnetic state, whose order, uneven filling of the orbitals or slight distortion can give a site a gradient or an asymmetry that the structure's symmetry forbids.", "Where the asymmetry is near 1, the signs and Vzz's axis say little.", "The remaining notes are on the crystal's structure and ground state.", "Nearly all the compounds of Ra from which the hull is built are copies of like elements' compounds, so a missing competing phase is likelier than usual.", "The gap in r²SCAN is typically 20 to 30% too narrow, by our tests.", "With spin–orbit coupling a gap in r²SCAN is usually too narrow, so it needn't be nearer the real one than the gap without.", "r²SCAN can choose the wrong magnetic order, or give one to a crystal that really has none."], "values": {"sites": {"Gd": {"isomer_shift_mm_per_s": 0.5, "quadrupole_coupling_mm_per_s": 3.77, "Vzz_1e21_V_per_m2": 8.56, "asymmetry": 0.82, "Vzz_axis": "towards a neighbouring O"}}}, "structure": {"cell": {"a": 5.442, "b": 12.425, "c": 6.972, "beta": 106.86}, "sites": [["Ra", "2e", 0.2385, 0.25, 0.4704], ["Gd", "4f", 0.1538, 0.5984, 0.1875], ["Si", "2e", 0.4199, 0.25, 0.0033], ["Si", "4f", 0.3076, 0.5643, 0.7207], ["O", "2e", 0.1277, 0.25, 0.8583], ["O", "2e", 0.6283, 0.25, 0.8795], ["O", "4f", 0.0977, 0.5552, 0.8479], ["O", "4f", 0.1781, 0.6244, 0.5103], ["O", "4f", 0.4327, 0.0506, 0.6998], ["O", "4f", 0.4532, 0.1441, 0.1497]], "relaxed_in": "r²SCAN", "starting_structure": "a guess, made by putting other elements into another crystal's structure, with its cell estimated from like compounds, by learned potentials and a fit to DFT's volumes"}, "ground_state": {"method": "r²SCAN", "program": "dft", "energy_above_hull_meV_per_atom": 0, "magnetic_order": "antiferromagnetic"}, "notes_on_the_results": {"notes": ["No hyperfine field is given, since in our tests at Eu and Gd its contact part was 3 to 8 times the whole measured field."]}, "run_times": {"this_property": ["r²SCAN single point with electric field gradients (32 atoms, 80 k-points, spin-polarised): 2.1 min on 16 vCPUs (Intel Xeon)."]}}